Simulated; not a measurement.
{"formula": "ScZrTi2P2", "space_group": "I4mm", "property": "altermagnetism and spin splitting", "method": {"name": "r²SCAN", "program": "dft", "known_error": "Its classing of a given order agreed with a second analysis for all 137 antiferromagnets in our tests, so it is as sure as the calculated order and structure."}, "notes": ["In the calculated order, spins are opposed in half of the Ti–Ti pairs at 2.62 Å and in half at 3.71 Å. The real crystal's pattern can be another."], "caution": "The crystal's structure or ground state is in some doubt; see the notes after the results.", "structure": {"cell": {"a": 3.711, "c": 14.422}, "sites": [["Sc", "2a", 0, 0, 0], ["Zr", "2a", 0, 0, 0.3577], ["Ti", "4b", 0, 0.5, 0.1794], ["P", "2a", 0, 0, 0.5496], ["P", "2a", 0, 0, 0.8089]], "relaxed_in": "r²SCAN", "starting_structure": "a calculated one from the Open Quantum Materials Database"}, "values": {"is_altermagnet": false, "largest_spin_moment_within_a_sphere_μB": 0.39}, "ground_state": {"method": "r²SCAN", "program": "dft", "energy_above_hull_meV_per_atom": 8, "magnetic_order": "antiferromagnetic", "kind_of_order_is_decided_in_this_method": false}, "notes_on_the_results": {"notes": ["It isn't an altermagnet, since a translation takes one spin's atoms to the other's, which makes the two spins' bands the same at every k-point. None of the orders that were searched is one.", "The remaining notes are on the crystal's structure and ground state.", "The magnetic order is undecided, since the lowest states are too close to rank with confidence. Only some starts reach its moments, and DFT often gives such a metal moments that the real one lacks, so this one's may not be real.", "In its magnetic order, a distortion shifts atoms by up to 0.01 Å, which is averaged out in the structure that is given."]}}